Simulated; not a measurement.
{"formula": "Ca3Bi5", "space_group": "I-4m2", "property": "plasma frequency and Fermi velocity", "method": {"name": "r²SCAN+rVV10", "program": "The DFT code and BoltzTraP2 26.3.1", "known_error": "In our tests on 28 metals, its plasma frequencies missed the measured ones by 13% in the median and were mostly too high, most of all in the magnets Fe and FeSn, at 1.7 and 2.6 times the measured."}, "notes": ["BoltzTraP2 interpolated the bands from 525 irreducible k-points. The sums over the Fermi surface are at 300 K, without spin–orbit coupling. The plasma frequency is Drude's, unscreened. All electrons are taken to have one mean free path λ, which isn't calculated. Correlations that make electrons heavier are left out."], "structure": {"cell": {"a": 4.763, "c": 21.458}, "sites": [["Ca", "2a", 0, 0, 0], ["Ca", "4f", 0, 0.5, 0.1396], ["Bi", "2b", 0, 0, 0.5], ["Bi", "4e", 0, 0, 0.2587], ["Bi", "4f", 0, 0.5, 0.6216]], "relaxed_in": "r²SCAN+rVV10", "starting_structure": "a calculated one from the Alexandria database"}, "values": {"plasma_frequency_eV": 3.22, "rms_fermi_velocity_1e5_m_per_s": 5.29, "resistivity_times_mean_free_path_1e-16_ohm_m2": 28.6, "lowest_plasma_frequency_eV": 2.22, "highest_plasma_frequency_eV": 3.62, "resistivity_times_mean_free_path_along_best_axis_1e-16_ohm_m2": 23.5, "resistivity_times_mean_free_path_along_worst_axis_1e-16_ohm_m2": 50.6}, "ground_state": {"method": "r²SCAN+rVV10", "program": "dft", "energy_above_hull_meV_per_atom": 90, "magnetic_order": "none"}, "notes_on_the_results": {"notes": ["The plasma frequency is 3.62 eV in the ab plane and 2.22 along c, with a root mean square of 3.22. On their own k-mesh, these sums have 0.43 states per eV and atom at the Fermi level.", "The resistivity times λ is 23.5 × 10⁻¹⁶ Ω m² in the ab plane and 50.6 along c, with a harmonic mean of 28.6."]}, "run_times": {"this_property": ["r²SCAN+rVV10 single point with band energies (8 atoms, 243 k-points, bands at 46 k-points): 24 s on 4 vCPUs (AMD EPYC).", "r²SCAN+rVV10 single point with band energies, 6 runs (8 atoms, 243 k-points): from 12 s (bands at 87 k-points) to 25 s (bands at 320 k-points) on 16 vCPUs (AMD EPYC), summing to 2.0 min.", "BoltzTraP2, band interpolation and Boltzmann transport, 4 runs (8 atoms, 3 bands): from 5 s (46 irreducible k-points) to 7 s (525 irreducible k-points) on 4 vCPUs (Intel Xeon), summing to 23 s.", "Together these used 35 vCPU-minutes."]}}